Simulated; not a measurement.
{"formula": "Cs2LiCeI6", "space_group": "Fm-3m", "property": "magnetic ground state among collinear orders", "method": {"name": "r²SCAN+U (U = 1 eV on Ce)", "program": "dft", "known_error": "On oxides and halides of Ce and uranium we have tested it on only two measured magnets, which are too few to give its error."}, "notes": ["The moments are spins alone, and a site's is that within a sphere whose radius is about 0.4 of its atom's shortest bond.", "The values with spin–orbit coupling rest on a further run, with no atom moved and the spins started along c. All the others leave it out. A small change in Ce's spin doesn't show that the coupling matters little.", "The electrons with a U may settle in several states, and this is the lowest that a search found in this cell. The moment on Ce is the spin alone, without the orbital moment, which opposes the spin and is usually larger.", "In our tests on UO₂, CeO₂ and CeF₃, the gap in r²SCAN+U was about 1 to 3 eV too narrow (against the measured gaps in Chen and Kaltsoyannis, J. Phys. Chem. C 126, 11426, 2022; Lukens et al., Chemical Science, 2023; and Itoh et al., Journal of Luminescence, 2009)."], "caution": "Some of these results are doubtful; see the notes after them.", "values": {"magnetic_order": "ferromagnetic", "kind_of_order_is_decided_in_this_method": false, "net_moment_μB_per_formula_unit": 1.0, "magnetisation_T": 0.026, "site_moments_μB": {"Ce": 1.03}, "with_spin_orbit": {"sizes_of_spin_moments_μB": {"Ce": 1.02}, "net_spin_moment_μB_per_formula_unit": 0.99}, "without_it_on_the_same_k_points": {"sizes_of_spin_moments_μB": {"Ce": 1.03}, "net_spin_moment_μB_per_formula_unit": 1.0}, "list_of_orders": [{"order": "spins opposed in half of the Ce–Ce pairs at 8.63 Å", "energy_meV_per_magnetic_atom": 0.0}, {"order": "spins opposed in 2/3 of the Ce–Ce pairs at 8.63 Å", "energy_meV_per_magnetic_atom": 0.0}, {"order": "parallel spins", "energy_meV_per_magnetic_atom": 0}, {"order": "no moments", "energy_meV_per_magnetic_atom": 985}]}, "structure": {"cell": {"a": 12.201}, "sites": [["Cs", "8c", 0.25, 0.25, 0.25], ["Li", "4a", 0, 0, 0], ["Ce", "4b", 0.5, 0.5, 0.5], ["I", "24e", 0.2443, 0, 0]], "relaxed_in": "r²SCAN+U (U = 1 eV on Ce)", "starting_structure": "a calculated one from the Materials Project"}, "ground_state": {"method": "r²SCAN+U", "program": "dft", "energy_above_hull_meV_per_atom": 8}, "notes_on_the_results": {"notes": ["By their coarse meshes of k-points, the list's energies can be several meV off.", "The competing phase LiI in space group P6_3mc has its ions in tetrahedra, and isn't the usual form, which is rock salt.", "The magnetic order is undecided, since the lowest states are too close to rank with confidence. One of them has opposed spins and no net moment, and the values are for another. The spins lie 8.6 Å or more apart and hardly couple, so they would be paramagnetic at all but the lowest temperatures.", "No state is clearly lower than this one, of those found from four collinear starts. The list's distances and energies, per Ce, are from rougher runs with fewer k-points, on the structure relaxed from parallel spins. With the full k-points, and relaxed only where that promised a gain, the best other state lies 0.1 meV per Ce lower. That is so slight that parallel spins are shown by convention. In the list, the state at +985 is a metal."]}}